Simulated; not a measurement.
{"formula": "C18H14F2N2Si", "space_group": "P-1", "property": "Bader charges", "method": {"name": "r²SCAN+rVV10, with Bader's analysis of the density", "program": "our DFT code", "known_error": "In our tests on over 100 crystals, our DFT code's and VASP's mean charges of an element differed by 0.01 e in the median, and by about 0.3 e at most, in perchlorates, where our DFT code's match a calculation with all the electrons."}, "notes": ["Sites are numbered by element in the order of the structure's list, and are given only where an element's atoms differ by 0.05 e or more.", "A Bader charge is not an oxidation state: in a salt it's usually smaller, and in an alloy it also counts how the atoms share the space.", "Our own script averages the atoms' charges, and gives any maximum of the density on a bond between two like atoms of a non-metal or metalloid to those atoms.", "The remaining notes are on the crystal's structure and ground state.", "In a crystal of molecules, the gap in r²SCAN+rVV10 was typically 35 to 45% narrower than by G₀W₀ in our tests."], "structure": {"cell": {"a": 8.339, "b": 8.977, "c": 10.812, "alpha": 104.87, "beta": 106.83, "gamma": 93.61}, "sites": [["N", "2i", 0.2039, 0.4584, 0.3308], ["N", "2i", 0.2511, 0.4558, 0.4518], ["H", "2i", 0.0299, 0.9093, 0.5413], ["H", "2i", 0.0512, 0.372, 0.0711], ["H", "2i", 0.0708, 0.9071, 0.7739], ["H", "2i", 0.0906, 0.143, 0.9053], ["H", "2i", 0.2109, 0.7018, 0.8607], ["H", "2i", 0.2379, 0.5974, 0.0625], ["H", "2i", 0.242, 0.1911, 0.7773], ["H", "2i", 0.2986, 0.4891, 0.7048], ["H", "2i", 0.2742, 0.0913, 0.5508], ["H", "2i", 0.308, 0.9785, 0.9795], ["H", "2i", 0.4316, 0.2694, 0.387], ["H", "2i", 0.4489, 0.8612, 0.4803], ["H", "2i", 0.4782, 0.0413, 0.2202], ["H", "2i", 0.5128, 0.6569, 0.0294], ["Si", "2i", 0.1209, 0.6938, 0.3106], ["C", "2i", 0.0882, 0.8165, 0.5752], ["C", "2i", 0.1139, 0.8168, 0.7087], ["C", "2i", 0.1355, 0.6991, 0.4868], ["C", "2i", 0.144, 0.2991, 0.1026], ["C", "2i", 0.1672, 0.1701, 0.0101], ["C", "2i", 0.191, 0.701, 0.7569], ["C", "2i", 0.2092, 0.5818, 0.5374], ["C", "2i", 0.2397, 0.5822, 0.6711], ["C", "2i", 0.2386, 0.3324, 0.2387], ["C", "2i", 0.2874, 0.0775, 0.0522], ["C", "2i", 0.3227, 0.7251, 0.2744], ["C", "2i", 0.3432, 0.668, 0.1475], ["C", "2i", 0.359, 0.2393, 0.2812], ["C", "2i", 0.3634, 0.2138, 0.7631], ["C", "2i", 0.3837, 0.1128, 0.1878], ["C", "2i", 0.3812, 0.1577, 0.6361], ["C", "2i", 0.4624, 0.8135, 0.3815], ["C", "2i", 0.4984, 0.7, 0.1285], ["F", "2i", 0.0328, 0.4089, 0.8181], ["F", "2i", 0.0546, 0.8626, 0.312]], "relaxed_in": "r²SCAN+rVV10", "starting_structure": "a measured one from the Crystallography Open Database"}, "values": {"mean_charges_e": {"N": -0.56, "H": 0.07, "Si": 3.14, "C": -0.06, "F": -0.88}, "charges_of_unlike_sites_e": {"N1": -0.64, "N2": -0.49, "H1": 0.07, "H2": 0.08, "H3": 0.07, "H4": 0.08, "H5": 0.06, "H6": 0.04, "H7": 0.08, "H8": 0.09, "H9": 0.06, "H10": 0.05, "H11": 0.09, "H12": 0.04, "H13": 0.07, "H14": 0.05, "C1": -0.02, "C2": -0.03, "C3": -0.69, "C4": -0.03, "C5": -0.03, "C6": -0.02, "C7": 0.36, "C8": -0.02, "C9": 0.35, "C10": -0.04, "C11": -0.71, "C12": -0.05, "C13": -0.02, "C14": -0.05, "C15": -0.02, "C16": -0.04, "C17": -0.05, "C18": -0.05}, "mean_basin_volumes_Å3": {"N": 12.9, "H": 6.5, "Si": 3.5, "C": 11.7, "F": 16.3}}, "ground_state": {"method": "r²SCAN+rVV10", "program": "our DFT code", "energy_above_hull_meV_per_atom": 256, "magnetic_order": "none"}, "notes_on_the_results": {"notes": ["The remaining notes are on the crystal's structure and ground state.", "Its volume ends 5% smaller than in the measured structure from which it began. The calculation leaves out thermal and zero-point expansion."]}, "run_times": {"this_property": ["Our DFT code, r²SCAN+rVV10 single point with Bader charges (74 atoms, 72 k-points): 43 s on 16 vCPUs (AMD EPYC)."]}}